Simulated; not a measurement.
{"what": "The least recoil energy that knocks SiF₃ off a surface, as in sputtering and in the ion step of plasma atomic layer etching", "surface": "Si(100)-(2×1), with one H on each dimer atom, then modified (added HF: 3 in the cell, or 2.5 per nm²)", "kick": "It's given to the group SiF₃, led by its Si, along the outward normal. All its atoms get the same velocity, whereas a real collision usually hits one. Of a recoil of the Si alone, only 33% would be the motion of the group as a whole, so its threshold could be quite different.", "series": "Other records change the material, its ending, the modifier, its coverage, the kicked atoms or the angle.", "method": "Born–Oppenheimer molecular dynamics in plane-wave PAW DFT, with r²SCAN in VASP, a cutoff of 400 eV and no dipole correction. It has a shifted 2×2 mesh, Gaussian smearing of 0.08 eV, whose free energy it follows, and the PAW files F, H and Si.", "search": "The kicked atoms are given one common velocity, and the rest start still, at 0 K. Velocity Verlet moves them on VASP's forces, with no thermostat and a time step that keeps each move under about 0.1 Å. As bonds stretch, the electrons are solved again from spin-polarised starts, and a lower state is taken. A trial near the threshold then goes back to about where that state became the lower. The energy that it still gains is added to the outward motion of the kicked atoms and their ligands. A trial ends once the leading atom has turned back, or has come clear, with whatever it carries, by 2.5 Å more than the covalent radii's sum and at least 4 Å, or by 0.8 Å less once it's over the whole slab and pulled by under 0.2 eV/Å. One that does neither in 1.6 ps or 700 steps, or that nears the slab's next image, counts as not leaving. One that is clear counts as leaving if it has energy to spare. That is its kinetic energy along the normal, less the binding that remains and the numerical drift of the total energy, of which a hot molecule, or one with atoms that weren't kicked, is charged only its rise's share. The binding comes from the slab and the fragment calculated apart, each neutral and as it stands. Kicks are tried until one that takes it off and one that doesn't lie within 6%. That assumes that a stronger kick never does less, which can fail where the atom runs into others or can take them with it. Where that seemed likely, a weaker kick was tried too.", "limits": "This is one site and one direction, and counts only the first flight. What leaves is taken to be neutral, and the electrons stay in their lowest state that was found. Their total spin is free to change, which a real flight may be too quick for, and would then cost more. There are no vibrations, which would spread the threshold, and no spin–orbit coupling, which would lower it for a heavy open-shell atom. It isn't the ion energy at which sputtering begins, since an ion passes on only part of its energy, and that has to be turned outwards.", "check_against_measurements": "Three thresholds in r²SCAN were checked against electron-beam damage. A threshold's largest part is the energy to free an atom, which was checked by 24 elements' cohesive energies, without zero-point or spin–orbit terms. In r²SCAN those are a mean of 0.36 eV (6%) off, and the differences between elements 0.51 eV (25%), of which 94% have the right sign. The three thresholds meet the marks that were set beforehand, but those differences miss theirs, of 20%, so a comparison between elemental solids is rough. Si's own cohesive energy is 4.67 eV, 0.2% over its sublimation enthalpy at 298 K (CODATA, 1989). Its bonds to other elements weren't checked.", "slab": "F₃H₂₇Si₅₆, over 118 Å². The slab was cut from the bulk crystal, with 7 atomic layers and an H-capped back. The lowest 2 layers and their H are held. Of the surface before its modification: This is the flat monohydride, whereas a wafer that was last cleaned in HF is rougher and richer in H. The modified layer is the lowest, in r²SCAN+rVV10 in our DFT code, of those that learned potentials proposed after 4,698 trial structures. A plasma leaves a layer that is less ordered, and often thicker. Its lattice is r²SCAN+rVV10's, from our DFT code. Its free atoms were relaxed in r²SCAN in VASP, to a largest force of 0.03 eV/Å.", "threshold_in_r²SCAN": {"eV": 3.98, "between_eV": [3.858, 4.07], "found": "where the spare energy vanishes, by interpolation", "the_Si_leaves_just_above_it_as": "SiF₃", "ratio_to_the_frozen_removal_energy": 1.39}, "the_kicked_atoms": {"about": "In r²SCAN, before the kick. Bonds are judged by distance, up to 1.25 times the covalent radii's sum, but none is counted between a compound's cations, and only one for an H on a non-metal. Bader's charges scatter by about 0.1 e between like atoms, and divide a bond between the host's own atoms unreliably.", "kicked_mass_Da": 85.1, "depth_of_the_Si_under_the_highest_atom_Å": 0.93, "bonds_to_the_rest_Å": {"Si–Si": [2.35]}, "bonds_within_the_group_Å": {"Si–F": [1.59, 1.6, 1.6]}, "Bader_charges_e": {"the_kicked_Si": 2.13, "the_whole_group": -0.41, "mean_of_the_atoms_that_hold_it": {"Si": 0.13}}, "the_slab's_gap_on_these_k_points_eV": 1.87}, "frozen_removal_energy": {"about": "The energy to take the kicked atoms far away with every atom frozen, theirs and the slab's, as single points on the r²SCAN structure. The slab and the free atoms are each neutral, and each the lowest that a few starting spins led to. The other methods start from r²SCAN's electronic states, and only rVV10 has long-range dispersion. Nothing relaxes, so it's more than a desorption energy.", "eV": {"r²SCAN": 2.85, "r²SCAN+rVV10": 3.12, "PBEsol": 2.94, "RPBE": 2.19, "HSE06": 2.75}, "the_methods": "agree that it costs energy", "spread_eV": 0.93, "spread_%_of_r²SCAN's": 32.5, "moments_in_r²SCAN_μB": {"free SiF₃": 1, "the slab that is left": 1.0}}, "trials_in_r²SCAN": [{"kick_eV": 3.858, "outcome": "SiF₃ comes clear, but would fall back", "after_fs": 196, "steps_calculated": 139, "highest_rise_of_the_group's_centre_Å": 2.59, "kinetic_energy_along_the_normal_eV": 0.07, "binding_that_remains_eV": 0.1, "spare_eV": -0.05, "gained_by_changes_of_spin_state_eV": 0.04, "drift_of_the_total_energy_%_of_the_kick": 2.2}, {"kick_eV": 4.07, "outcome": "SiF₃ leaves", "after_fs": 148, "steps_calculated": 107, "highest_rise_of_the_group's_centre_Å": 2.57, "kinetic_energy_along_the_normal_eV": 0.29, "binding_that_remains_eV": 0.15, "spare_eV": 0.04, "gained_by_changes_of_spin_state_eV": 0.04, "drift_of_the_total_energy_%_of_the_kick": 2.5}, {"kick_eV": 4.294, "outcome": "SiF₃ leaves", "after_fs": 133, "steps_calculated": 101, "highest_rise_of_the_group's_centre_Å": 2.63, "kinetic_energy_along_the_normal_eV": 0.6, "binding_that_remains_eV": 0.15, "spare_eV": 0.34, "gained_by_changes_of_spin_state_eV": 0.03, "drift_of_the_total_energy_%_of_the_kick": 2.6}], "the_slowest_flight_that_left": {"about": "In r²SCAN, after the kick of 4.07 eV. The rise, the kinetic energy and the pull are along the normal, for the centre of mass of the kicked atoms with any ligands that hung on them, less any that have broken away. Their moment is that within the PAW spheres, which hold only part of it.", "columns": ["fs", "rise_Å", "kinetic_energy_eV", "the_cell's_potential_energy_eV", "pull_back_eV_per_Å", "moment_μB"], "rows": [[17.8, 0.53, 3.47, 0.55, 1.75, 0.0], [37.3, 1.03, 2.51, 1.33, 1.91, 0.0], [59.8, 1.51, 1.59, 2.13, 1.85, 0.0], [91.3, 2.01, 0.74, 3.0, 1.47, 0.0], [140.8, 2.51, 0.3, 3.19, 0.33, 0.43]], "hardest_pull_eV_per_Å": 2.01, "at_a_rise_of_Å": 1.1, "as_SiF₃_comes_clear": {"angle_from_the_normal_deg": 32, "kinetic_energy_of_its_sideways_motion_eV": 0.12, "kinetic_energy_of_its_rotation_and_vibration_eV": 0.15, "kinetic_energy_of_the_slab_eV": 0.52, "largest_move_of_an_atom_of_the_slab_Å": 0.57}}, "tests_of_the_method": {"The frozen removal energy in r²SCAN on a Γ-centred 3×3 mesh": {"eV": 2.85, "difference_eV": 0.0, "difference_%": 0.0}}, "structure": {"about": "In Å, with atoms counted from 0.", "cell": [[10.872, 0.0, 0.0], [0.0, 10.872, 0.0], [0.0, 0.0, 24.7]], "symbols": ["Si", "Si", "Si", "Si", "Si", "Si", "Si", "Si", "Si", "Si", "Si", "Si", "Si", "Si", "Si", "Si", "H", "H", "H", "H", "H", "H", "H", "H", "H", "H", "H", "H", "H", "H", "H", "H", "Si", "Si", "Si", "Si", "Si", "Si", "Si", "Si", "Si", "Si", "Si", "Si", "Si", "Si", "Si", "Si", "Si", "Si", "Si", "Si", "Si", "Si", "Si", "Si", "Si", "Si", "Si", "Si", "Si", "Si", "Si", "Si", "Si", "Si", "Si", "Si", "Si", "Si", "Si", "Si", "H", "H", "H", "H", "H", "F", "F", "H", "F", "H", "H", "H", "H", "H"], "positions": [[5.436, 5.436, 2.928], [8.154, 8.154, 2.928], [5.436, 0.0, 2.928], [8.154, 2.718, 2.928], [0.0, 5.436, 2.928], [2.718, 8.154, 2.928], [0.0, 0.0, 2.928], [2.718, 2.718, 2.928], [9.513, 6.795, 4.287], [1.359, 9.513, 4.287], [9.513, 1.359, 4.287], [1.359, 4.077, 4.287], [4.077, 6.795, 4.287], [6.795, 9.513, 4.287], [4.077, 1.359, 4.287], [6.795, 4.077, 4.287], [4.63, 4.63, 2.006], [6.242, 6.242, 2.006], [7.348, 7.348, 2.006], [8.959, 8.959, 2.006], [4.632, 10.068, 2.0], [6.239, 0.804, 2.0], [7.35, 1.914, 2.0], [8.957, 3.522, 2.0], [0.804, 6.239, 2.0], [10.068, 4.632, 2.0], [3.522, 8.957, 2.0], [1.914, 7.35, 2.0], [0.806, 0.806, 2.006], [10.066, 10.066, 2.006], [1.912, 1.912, 2.006], [3.524, 3.524, 2.006], [8.173, 5.432, 5.651], [-0.003, 8.137, 5.652], [8.142, -0.008, 5.665], [10.856, 2.73, 5.641], [2.691, 5.46, 5.62], [5.45, 8.169, 5.648], [2.722, 10.857, 5.638], [5.455, 2.708, 5.637], [1.363, 6.801, 7.04], [4.096, 9.524, 7.025], [1.322, 1.33, 6.951], [4.054, 4.085, 6.904], [6.829, 6.812, 6.989], [9.471, 9.447, 7.011], [6.81, 1.376, 7.054], [9.522, 4.086, 7.052], [0.057, 5.4, 8.438], [2.736, 8.17, 8.393], [-0.062, -0.027, 8.292], [2.718, 2.703, 8.222], [5.394, 5.469, 8.216], [8.155, 8.102, 8.473], [5.432, 0.024, 8.419], [8.172, 2.74, 8.448], [4.101, 6.746, 9.702], [6.782, 9.515, 9.774], [4.037, 1.461, 9.705], [6.65, 4.124, 9.625], [9.663, 6.815, 9.837], [1.388, 9.637, 9.662], [9.565, 1.325, 9.754], [1.456, 3.978, 9.719], [3.218, 4.939, 10.938], [5.336, 8.197, 11.066], [2.266, 0.535, 10.919], [4.927, 3.251, 10.939], [9.145, 5.54, 11.744], [11.179, 8.145, 11.045], [8.069, 10.974, 11.089], [0.536, 2.197, 10.953], [8.756, 10.25, 12.188], [7.134, 11.952, 11.71], [10.493, 8.751, 12.213], [5.327, 2.876, 12.323], [6.072, 7.471, 12.127], [10.449, 5.627, 12.664], [7.967, 6.059, 12.675], [7.334, 5.216, 10.374], [-1.924, 3.957, 11.624], [12.239, 7.24, 11.561], [4.352, 9.099, 11.728], [2.839, 5.298, 12.332], [0.23, 2.55, 12.364], [2.624, 0.13, 12.307]], "held_atoms": [0, 1, 2, 3, 4, 5, 6, 7, 8, 9, 10, 11, 12, 13, 14, 15, 16, 17, 18, 19, 20, 21, 22, 23, 24, 25, 26, 27, 28, 29, 30, 31], "kicked_atoms": [68, 77, 78, 80], "direction_of_the_kick": [0, 0, 1], "moves_of_over_0.2_Å_by_the_end_of_the_trial_at_4.07_eV": {"Si 40": [-0.1, -0.07, 0.17], "Si 48": [-0.11, 0.02, 0.29], "Si 53": [0.07, -0.03, 0.22], "Si 60": [-0.04, 0.07, 0.34], "Si 61": [-0.05, -0.12, 0.16], "Si 65": [0.15, -0.14, 0.1], "Si 68": [0.02, 0.31, 2.57], "Si 69": [0.01, 0.04, 0.42], "H 74": [0.09, 0.21, 0.35], "H 76": [0.34, -0.29, -0.19], "F 77": [0.16, 0.6, 2.22], "F 78": [0.11, 0.76, 2.29], "H 79": [0.27, -0.36, 0.28], "F 80": [-0.12, 0.42, 3.21], "H 81": [-0.04, 0.01, 0.47], "H 82": [0.27, -0.3, 0.4]}}, "run_times": ["r²SCAN relaxation in VASP (86 atoms): 372 s on 32 vCPUs (Intel Xeon).", "single point in VASP (r²SCAN), 7 runs (82 to 86 atoms): 59 to 319 s each on 32 vCPUs (AMD EPYC, Intel Xeon).", "single points of a free atom or molecule in VASP, in several spin states (r²SCAN), 4 runs (4 atoms): 42 to 68 s each on 16 vCPUs (Intel Xeon).", "a leg of a r²SCAN trajectory in VASP, 5 runs (86 atoms): 309 to 4,531 s each on 32 vCPUs (AMD EPYC).", "single points in VASP (r²SCAN, r²SCAN+rVV10, PBEsol, RPBE), 2 runs (82 to 86 atoms): 140 to 202 s each on 32 vCPUs (AMD EPYC).", "single points of a free atom or molecule in VASP, in several spin states (r²SCAN, r²SCAN+rVV10, PBEsol, RPBE) (4 atoms): 68 s on 16 vCPUs (Intel Xeon).", "r²SCAN single point in VASP, with Bader's charges by critic2 (86 atoms): 120 s on 32 vCPUs (AMD EPYC).", "single points in VASP (r²SCAN, HSE06), 2 runs (82 to 86 atoms): 586 to 822 s each on 32 vCPUs (AMD EPYC, Intel Xeon).", "single points of a free atom or molecule in VASP, in several spin states (r²SCAN, HSE06) (4 atoms): 63 s on 16 vCPUs (Intel Xeon)."]}